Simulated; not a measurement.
{"formula": "Y4N2S3", "space_group": "Pnnm", "property": "point defect", "of": {"defect": "S on N's site"}, "method": {"name": "DD-RSH-CAM supercell at one k-point, with the atoms held where r²SCAN left them after a search in PBEsol, and corrected for its size", "program": "VASP 6.6.1, with our DFT code for the band gap and the permittivities, and pydefect 0.10.1 for the correction"}, "notes": ["Charges from +1 to −1 were calculated, in a supercell of 72 atoms whose images lie 10.1 Å apart. There, at one mean-value k-point, away from Γ, VASP relaxed ten defect structures with PBEsol, and then, with r²SCAN, the best at each charge that the defect held. A relaxation stops, often at its first step in the second functional, once it is predicted to gain under 4 meV more in the first or 8 meV in the second, and that gain is counted. One that runs out of steps may have up to 50 meV left. The size correction (after Kumagai and Oba) uses a static permittivity of 14.9 to 16.5 by axis.", "The remaining notes are on the crystal's structure and ground state.", "The gap in r²SCAN is typically 20 to 30% too narrow, by our tests."], "caution": "Some of these results are doubtful; see the notes after them.", "structure": {"cell": {"a": 6.567, "b": 14.654, "c": 3.807}, "sites": [["Y", "4g", 0.213, 0.4366, 0], ["Y", "4g", 0.2849, 0.1552, 0], ["N", "4g", 0.1231, 0.5835, 0], ["S", "2a", 0, 0, 0], ["S", "4g", 0.2974, 0.7972, 0]], "relaxed_in": "r²SCAN", "starting_structure": "a calculated one from the Materials Project"}, "values": {"stable_charges": null, "transition_levels": null}, "ground_state": {"method": "r²SCAN", "program": "our DFT code", "energy_above_hull_meV_per_atom": 42, "magnetic_order": "none"}, "notes_on_the_results": {"notes": ["VASP then ran DD-RSH-CAM on two of the defect's structures and on the perfect cell, with the atoms held. Those are the states that were stable in r²SCAN or might become so, and the hybrid hasn't tested any other charge. The valence-band top is the perfect cell's highest level, moved by r²SCAN's step from its k-point to the true top, and the gap of 2.5 eV is DD-RSH-CAM's by our DFT code. DD-RSH-CAM's share of exact exchange falls from 100% at short range to 16% at long range, which is the inverse of the crystal's electronic permittivity, and is half way between at 0.4 Å.", "Its levels in DD-RSH-CAM aren't settled, since at a charge of 0 a carrier has a wide orbital, which in so small a cell gains up to 0.3 eV too much by exchange with itself.", "Counting from the valence-band top, the study from r²SCAN's energies, in HSE06's gap of 2.1 eV, has (+1/0) shallow, about 0.051 eV from the conduction-band bottom by a hydrogen-like model.", "These further numbers aren't settled. By DD-RSH-CAM's own states, at +1 and 0, (+1/0) lies 0.22 eV below the conduction-band bottom. The energy of so spread an electron depends on the cell. At its one k-point, the perfect crystal's lowest empty level lies 0.33 eV above the conduction-band bottom, and the electron gains up to 0.26 eV by exchange with itself.", "The remaining notes are on the crystal's structure and ground state.", "The crystal lies 42 meV per atom above another structure of this formula, one from the Materials Project in space group C2/m."], "on_the_method": {"known_error": "This sort of defect wasn't checked systematically, but donors' levels deeper than 0.1 eV were 0.4 eV from measured ones on average, and anion vacancies' 0.2 eV."}}, "run_times": {"this_property": ["Our DFT code, r²SCAN DFPT permittivity and Born charges with their ground state (18 atoms, 40 k-points, further k-points of its own for the field's response): 42 s on 16 vCPUs (Intel Xeon).", "Our DFT code, RPA@r²SCAN dielectric matrix at one q-point with its ground state (18 atoms, 2 k-points, 1,528 empty bands, 150 eV screening cutoff): 55 s on 16 vCPUs (Intel Xeon).", "Our DFT code, DD-RSH-CAM single point (18 atoms, 40 k-points): 2.2 min on 16 vCPUs (Intel Xeon).", "Our DFT code, DD-RSH-CAM's screened stand-in single point with band energies (18 atoms, 40 k-points, bands at 3 k-points): 4.2 min on 16 vCPUs (Intel Xeon).", "Our DFT code, r²SCAN single point (18 atoms, 24 k-points): 20 s on 4 vCPUs (Intel Xeon).", "Our DFT code, HSE06 single point with band energies (18 atoms, 40 k-points, bands at 3 k-points): 3.3 min on 16 vCPUs (Intel Xeon).", "Our DFT code, r²SCAN single point with band energies (18 atoms, 64 k-points, bands at 4 k-points): 29 s on 4 vCPUs (Intel Xeon).", "Our DFT code, r²SCAN DFPT Γ-point phonons, permittivity and Born charges with their ground state (18 atoms, 40 k-points, further k-points of its own for the field's response): 53 s on 16 vCPUs (Intel Xeon).", "pydefect, finite-size charge corrections, 11 runs: 2 to 3 s each on 4 vCPUs, summing to 27 s.", "Its runs, timed or not, include those on the perfect crystal, and the semilocal search for the defect's structures."]}}